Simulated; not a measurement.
{"formula": "La5AgZn2", "space_group": "Ibam", "property": "relaxed structure and formation energy", "method": {"name": "r²SCAN", "program": "dft", "known_error": "On alloys and other crystals with few anions or none in our tests, it missed measured formation enthalpies by 0.05 eV per atom and volumes by 1.5% on average. Its competing phases and elements may have used any of our builds. Put on one zero, their energies agreed within 0.13 meV per atom in nine of ten, but about one magnetic run in fifty ended in another state."}, "notes": ["DFT took every step of the relaxation. No distortion of lower symmetry was looked for, except any that an order of spins or orbitals brings, so the crystal may be unstable against one.", "The hull is built from a list of measured and predicted phases of these elements, in the same method. Most of those were relaxed by a learned potential and then loosely by DFT, which in a few left the potential's cell as it was.", "In our tests the cohesive energies of 22 transition metals missed by 0.4 eV per atom on average, and a compound carries its elements' errors in proportion.", "The states at the Fermi level are averaged over about 0.1 eV.", "A label such as La1 counts that element's sites, in the structure's order.", "The formation energy is relative to double hcp La, fcc Ag and hcp Zn.", "Our list of phases has no other structure of this formula, so none was compared."], "caution": "Some of these results are doubtful; see the notes after them.", "values": {"formation_energy_eV_per_atom": -0.205, "energy_above_hull_meV_per_atom": 43, "cohesive_energy_eV_per_atom": 3.39, "band_gap_eV": 0.0, "states_at_fermi_level_per_eV_per_atom": 0.99, "unenhanced_sommerfeld_coefficient_mJ_per_K2_per_mol_of_atoms": 2.33, "density_g_per_cm3": 6.42, "volume_Å3_per_atom": 30.15, "magnetic_order": "antiferromagnetic", "kind_of_order_is_decided_in_this_method": false, "net_moment_μB_per_formula_unit": 0.0, "dimensions_of_bonding": 3, "is_polar": false, "nearest_neighbours_Å": {"Zn–Zn": 2.52, "La–Zn": 3.06, "La–Ag": 3.21}, "neighbours": {"La1": "4 Zn (2 at 3.06 and 2 at 3.12 Å) and 8 La (4 at 3.68 and 4 at 3.83 Å)", "La2": "3 Zn (1 at 3.20, 1 at 3.37 and 1 at 3.43 Å), 2 Ag at 3.21 and 3.38 Å and 10 La at 3.68 to 4.28 Å", "Ag": "8 La (4 at 3.21 and 4 at 3.38 Å)", "Zn": "1 Zn at 2.52 Å and 8 La at 3.06 to 3.43 Å"}, "lowest_mixture_of_other_formulas": [{"formula": "La2Zn", "space_group": "I4/mmm", "share_of_atoms": 0.75, "formation_energy_eV_per_atom": -0.242, "structure_is_by_analogy": true}, {"formula": "LaAg", "space_group": "Pnma", "share_of_atoms": 0.25, "formation_energy_eV_per_atom": -0.268, "structure_is_by_analogy": true}], "energy_above_that_mixture_meV_per_atom": 43, "lower_form_from_a_second_start": {"space_group": "I4/mcm", "cell": {"a": 8.816, "c": 11.877}, "sites": [["La", "4c", 0, 0, 0], ["La", "16l", 0.1563, 0.6563, 0.1512], ["Ag", "4a", 0, 0, 0.25], ["Zn", "8h", 0.3587, 0.8587, 0]]}}, "structure": {"cell": {"a": 7.327, "b": 8.042, "c": 16.373}, "sites": [["La", "4c", 0, 0, 0], ["La", "16k", 0.1729, 0.3311, 0.1491], ["Ag", "4a", 0, 0, 0.25], ["Zn", "8j", 0.1056, 0.6237, 0]], "relaxed_in": "r²SCAN", "before_relaxation": {"source": "a calculated one from the Alexandria database", "space_group": "I4/mcm", "cell": {"a": 7.7, "c": 16.223}, "sites": [["La", "4c", 0, 0, 0], ["La", "16l", 0.1679, 0.6679, 0.1491], ["Ag", "4a", 0, 0, 0.25], ["Zn", "8h", 0.3816, 0.8816, 0]]}}, "notes_on_the_results": {"notes": ["A second start reached a lower form with another magnetic state, so the kind of order isn't decided.", "The crystal's relaxation began in space group I4/mcm with 16 atoms in the primitive cell, and didn't keep that symmetry.", "Started from a learned potential's guess instead, DFT relaxes the crystal into another form, with space group I4/mcm and 28.84 Å³ per atom, which is 36 meV per atom lower, and which the energy above the hull doesn't count. That form has no moments.", "Neighbours in that form: La1 has 2 Ag at 2.97 Å (180° apart), 4 Zn at 3.40 Å and 8 La at 3.78 Å. La2 has 3 Zn (1 at 3.10 and 2 at 3.18 Å), 7 La at 3.31 to 3.90 Å and 2 Ag at 3.53 Å. Ag has 10 La (2 at 2.97 and 8 at 3.53 Å, the nearest two 180° apart). Zn has 8 La (2 at 3.10, 4 at 3.18 and 2 at 3.40 Å). The shortest Zn–Zn distance is 3.52 Å.", "The other values and the later notes are of the crystal, and not of that form.", "DFT often gives a metal weak moments that the real one lacks, so this one's may not be real."]}, "run_times": {"relaxation_and_ground_state": ["The learned potential PET-MAD, first guess at the structure, which DFT may not use (16 atoms): 15 s on 4 vCPUs (AMD EPYC).", "r²SCAN single point, 6 runs (16 atoms): from 24 s (128 k-points, light settings) to 60 s (3×3×3 k-mesh, spin-polarised) on 4 vCPUs (Intel Xeon), summing to 3.8 min.", "r²SCAN single point, 47 runs (spin-polarised): from 19 s to 6.0 min (both of those: 16 atoms, 5×5×5 k-mesh, light settings) on 16 vCPUs, summing to 73 min.", "r²SCAN relaxation, 5 runs: from 10 s (16 atoms, 5×5×5 k-mesh, 2 steps) to 9.4 min (32 atoms, 100 k-points, spin-polarised, 10 steps) on 16 vCPUs, summing to 11 min.", "r²SCAN single point with band energies (32 atoms, 100 k-points, bands at 70 k-points, spin-polarised): 6.6 min on 16 vCPUs (AMD EPYC).", "Together these used 24 vCPU-hours."]}}